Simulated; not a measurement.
{"step": "Zr(CH3O)(MeCp)(CH3)* → Zr(CH3O)(CH3)* + (MeCp)*", "abbreviations": {"MeCp": "methylcyclopentadienyl, C6H7"}, "face": "ZrSi₂(021)", "about": "Part of a network of reactions for the thermal atomic layer deposition of ZrSi2 on itself. The slab was cut from the crystal at rev-vdW-DF2's lattice (a = 3.698, b = 14.789, c = 3.674 Å), and is 8.9 Å thick, with its lowest 56% of atoms held and Si outermost. In rev-vdW-DF2 it had the lowest surface energy, by only 2.8%, of 36 endings of 9 low-index faces that aren't polar, each in its smallest cell, at chemical potentials midway between those of the film's equilibria with its two neighbouring solids. In rev-vdW-DF2's tests of this slab with Cl, CO and an adatom, a finer k-mesh than the energies' moved an energy of adsorption by up to 0.02 eV (1.3%), a wider cell (where the site was the same) by 0.03 eV (2.3%), and more held layers by 0.10 eV (7.1%), where the percentages are of those energies' mean size. By rev-vdW-DF2's static energies this ending would take up more Si even at the film's Si-poor limit, so a lone fragment here binds to a face that would probably be partly covered.", "method": "Plane-wave PAW DFT in our DFT code. rev-vdW-DF2 made the structures and vibrations, from starts that learned potentials proposed, and r²SCAN+rVV10, optB88-vdW and RPBE are single points on those structures. optB88-vdW is close kin to rev-vdW-DF2, so their agreement shows little, and RPBE has no dispersion, so it binds large fragments too weakly. A star marks what is adsorbed. Each fragment is alone in its cell on a clean face, where a film that grows is crowded and rough. Energies are electronic, with no zero-point energy unless they say so. The slab is Zr30Si60, with its lowest 50 atoms held, in a cell of 1.53 nm² by 27.5 Å, with a dipole correction. Its k-mesh is 2×2 shifted for structures and 2×2 shifted for energies, which are extrapolated from a Gaussian smearing of 0.2 eV. Each energy had a search for lower electronic states. rev-vdW-DF2's also tested for a magnet, and the other methods have spin only where it found one. Wavenumbers are with the slab held still, so by the reduced mass the stretch of a bond to one of its atoms is too low, by up to about half where that atom is much the lighter. Reactants and products are each at their lowest found, and apart, from runs that aren't among those timed here. Atoms count as bonded within 1.22 times the sum of their covalent radii plus 0.1 Å, and hollows of different stacking aren't told apart.", "search": "The learned potential PET-MAD began 32 scans, and refined the lowest, which it also tried at 24 other places. Another learned potential climbed from 32 copies of the lowest tops. DFT tried 3 of the lowest paths, and a lower one may exist. Moves between sites and conformers are taken to be faster than the step. One calculator jumped between all these structures, which is the likely cause of any warning on its trajectory's energy.", "known_errors": ["Against 15 barriers of small molecules on Ru, Rh, Ir and NiAl, derived from measurements (three are those of functionals that match molecular beams, one of them RPBE), the mean absolute error was 0.41 eV (46% of the mean size) in rev-vdW-DF2, 0.50 (55%) in r²SCAN+rVV10, 0.35 (39%) in optB88-vdW and 0.16 (18%) in RPBE. On average rev-vdW-DF2 put the 7 from the gas 0.56 eV (77%) too low, the 5 splittings on the surface 0.29 eV (31%) too low and the 3 recombinations 0.28 eV (22%) too high. In rev-vdW-DF2, 29 differences between them of over 0.2 eV (0.87 on average) were 58% off, and 86% had the right sign. So rev-vdW-DF2 missed our pass mark (0.2 eV and 25%, with differences under 50% off and 85% right in sign). RPBE met it. Trends between faces are barely tested. No measured case had a halogen, a precursor or a large ligand, or was on Mo or a silicide.", "In all 26 whole reactions that were checked against tabulated enthalpies (of metal halides, carbonyls and RuO₄), all four methods put the way from the gaseous precursor to the film too far uphill, by a mean 1.6 to 1.9 eV a molecule (47% to 57% of the mean size). Their spread doesn't show this error, and how it's shared among the steps is unknown.", "A random 162 steps were searched again on PET-MAD alone, about three times as hard and from another seed. In rev-vdW-DF2 its top was over 0.1 eV lower (about 14% of a typical barrier) in 24, and that much higher in 11. Only 10 of the lower ones were converged saddles that lead to the products, and those were at most 0.5 eV lower.", "As a test of the program alone, VASP made r²SCAN+rVV10 single points on the same structures for 1099 steps of smaller fragments without spin. Its barriers differed from our DFT code's by a mean 0.004 eV (0.6% of their mean size), and by at most 0.03."], "outcome": "The top is a saddle that was converged on DFT's forces, with a negative curvature along its mode. DFT relaxations from its two sides gave the structures before and after it. Those could stop at 0.05 eV/Å, so either may be a shelf and no true minimum.", "top_above_the_reactants_eV": {"rev-vdW-DF2": 2.08, "r²SCAN+rVV10": 2.19, "optB88-vdW": 2.01, "RPBE": 1.73, "range": "0.46 eV, 23% of their mean size (0.18 eV without RPBE)"}, "reaction_energy_eV": {"rev-vdW-DF2": 0.8, "r²SCAN+rVV10": 0.83, "optB88-vdW": 0.87, "RPBE": 0.57, "range": "0.30 eV, 39% of their mean size (0.07 eV without RPBE)", "signs": "agree"}, "rates": {"about": "By transition-state theory, at kT/h over the highest in free energy of the top and the two sides, with no tunnelling, diffusion or count of equivalent paths. Where two fragments meet, a constant is per site, and is to be multiplied by both coverages. The adsorbate's atoms vibrate harmonically on a rigid slab, with imaginary modes and those under 50 cm⁻¹ raised to that, which understates the entropy of what is loosely bound.", "°C": [200, 300, 400], "forward": {"rev-vdW-DF2_zero_point_change_to_the_top_eV": -0.13, "rev-vdW-DF2_prefactor_over_the_top_at_300_°C_per_s": "2.2e+15", "log10_rate_constant_per_s": {"rev-vdW-DF2": [-5.6, -1.8, 0.9], "r²SCAN+rVV10": [-6.8, -2.8, 0.0], "optB88-vdW": [-4.8, -1.2, 1.4], "RPBE": [-1.9, 1.2, 3.4], "range": [4.9, 4.0, 3.4], "range_without_RPBE": [2.0, 1.6, 1.4]}}, "backward": {"rev-vdW-DF2_zero_point_change_to_the_top_eV": -0.06, "rev-vdW-DF2_prefactor_over_the_top_at_300_°C_per_s": "7.1e+13", "log10_rate_constant_per_s": {"rev-vdW-DF2": [0.8, 3.2, 4.8], "r²SCAN+rVV10": [0.0, 2.5, 4.2], "optB88-vdW": [2.3, 4.4, 5.9], "RPBE": [2.1, 4.2, 5.7], "range": [2.3, 1.9, 1.7], "range_without_RPBE": [2.3, 1.9, 1.7]}}}, "in_rev-vdW-DF2": {"apart": {"Zr(CH3O)(MeCp)(CH3)*": "Zr to 3 Si and 3 Zr; C to 1 Zr; H to 1 Zr; O to 1 Zr", "Zr(CH3O)(CH3)*": "Zr to 3 Si and 3 Zr; C to 1 Zr", "(MeCp)*": "C to 1 Zr; C to 1 Si"}, "along_the_path": {"before": {"eV_against_the_top_on_the_structures_mesh": -1.69, "parting_Zr1–C17_Å": 2.54, "bonded": "Zr to 2 Si and 2 Zr; O to 1 Zr"}, "top": {"eV_against_the_top_on_the_structures_mesh": 0.0, "parting_Zr1–C17_Å": 2.64, "bonded": "Zr to 2 Si and 2 Zr"}, "after": {"eV_against_the_top_on_the_structures_mesh": -0.93, "parting_Zr1–C17_Å": 4.34, "bonded": "Zr to 3 Si and 3 Zr; C to 1 Si; C to 1 Zr"}}, "at_the_top": {"bonds_to_the_slab_Å": {"Zr1–Si(s)": [2.74, 2.83], "Zr1–Zr(s)": [3.61, 3.79]}, "own_bonds_Å": {"Zr1–C2": 2.24, "C6–C10": 1.49, "C10–C11": 1.43, "C11–C13": 1.44, "C13–C15": 1.4, "Zr1–C17": 2.64, "C10–C17": 1.42, "C15–C17": 1.44, "Zr1–O23": 1.91, "C19–O23": 1.41}, "bader_charge_e": 0.46, "bader_charges_e": {"Zr1": 1.95, "C2": -0.49, "C6": 0.03, "C10": -0.02, "C11": -0.14, "C13": -0.09, "C15": -0.1, "C17": -0.22, "C19": 0.52, "O23": -1.15}, "work_function_eV": {"clean": 4.93, "with_it": 4.29}, "d_band_centre_of_the_bonded_atoms_when_clean_eV": 1.31, "largest_move_of_a_slab_atom_Å": 0.16, "wavenumbers_cm-1": "92i 6i 50 50 57 74 77 82 90 101 105 116 120 138 167 186 194 223 261 329 427 457 470 513 572 605 613 695 706 762 801 838 913 960 983 997 1016 1050 1104 1111 1132 1133 1191 1193 1293 1347 1354 1359 1366 1373 1418 1422 1431 1434 1435 1449 2895 2904 2913 2961 2970 2972 2979 2982 3006 3010 3034 3073 3113", "structure_Å": "Zr1 0.00 0.00 1.45; C2 -0.85 -1.72 2.61; H3 -0.14 -2.57 2.61; H4 -1.02 -1.43 3.66; H5 -1.80 -2.09 2.18; C6 -4.09 0.32 2.88; H7 -3.83 -0.63 2.39; H8 -5.14 0.53 2.64; H9 -4.02 0.15 3.97; C10 -3.20 1.44 2.45; C11 -3.63 2.70 1.93; H12 -4.66 3.05 2.02; C13 -2.47 3.55 1.82; H14 -2.49 4.62 1.62; C15 -1.35 2.83 2.25; H16 -0.35 3.23 2.37; C17 -1.80 1.52 2.66; H18 -1.28 0.90 3.40; C19 2.38 1.33 3.32; H20 2.28 2.43 3.22; H21 3.36 1.04 2.91; H22 2.35 1.06 4.39; O23 1.35 0.67 2.62; Zr(s) 2.81 0.12 -1.09; Zr(s) 0.05 2.57 -1.08; Si(s) -1.79 0.53 -0.55; Si(s) 0.99 -1.89 -0.41"}}, "notes": ["Whatever has over nine atoms other than H is in a wider cell than the rest. Each energy is taken against its own cell's clean slab."], "run_times": ["a search for a fragment's poses with the learned potential PET-MAD (113 atoms): 1,226 s on 16 vCPUs (AMD EPYC).", "a search for a step's saddles with the learned potential PET-MAD (113 atoms): 2,358 s on 16 vCPUs (AMD EPYC).", "rev-vdW-DF2 search for a saddle and its ends in our DFT code, with the learned potential PET-MAD choosing the steps, 2 runs (113 atoms): 800 to 3,352 s each on 16 vCPUs (AMD EPYC, Intel Xeon).", "rev-vdW-DF2 relaxation of a slab in our DFT code (90 atoms): 52 s on 16 vCPUs (AMD EPYC).", "rev-vdW-DF2 single point on a slab in our DFT code, with a search for lower electronic states, 3 runs (90 to 113 atoms): 38 to 772 s each on 16 vCPUs (AMD EPYC, Intel Xeon).", "r²SCAN+rVV10 single point on a slab in our DFT code, with a search for lower electronic states, 2 runs (90 to 113 atoms): 129 to 285 s each on 16 vCPUs (AMD EPYC, Intel Xeon).", "optB88-vdW single point on a slab in our DFT code, with a search for lower electronic states, 2 runs (90 to 113 atoms): 40 to 42 s each on 16 vCPUs (AMD EPYC, Intel Xeon).", "RPBE single point on a slab in our DFT code, with a search for lower electronic states, 2 runs (90 to 113 atoms): 39 to 230 s each on 16 vCPUs (AMD EPYC, Intel Xeon).", "searches for saddles and their ends with a learned potential, and not DFT (113 atoms): 41 s on one shared H100.", "rev-vdW-DF2 force constants of an adsorbate by finite differences in our DFT code, 4 runs (113 atoms): 682 to 1,254 s each on 16 vCPUs (AMD EPYC, Intel Xeon)."]}